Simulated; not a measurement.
{"formula": "K2Pd3S4", "space_group": "Fddd", "property": "relaxed structure and formation energy", "method": {"name": "r²SCAN", "program": "dft", "known_error": "On compounds other than oxides and halides in our tests, it missed measured formation enthalpies by 0.06 eV per atom and volumes by 1.6% on average. Its competing phases and elements may have used any of our builds. Put on one zero, their energies agreed within 0.13 meV per atom in nine of ten, but about one magnetic run in fifty ended in another state."}, "notes": ["A learned potential took the relaxation's first steps, and DFT finished it. No distortion of lower symmetry was looked for, except any that an order of spins or orbitals brings, so the crystal may be unstable against one.", "The hull is built from a list of measured and predicted phases of these elements, in the same method. Most of those were relaxed by a learned potential and then loosely by DFT, which in a few left the potential's cell as it was.", "In our tests the cohesive energies of 22 transition metals missed by 0.4 eV per atom on average, and a compound carries its elements' errors in proportion.", "A label such as Pd1 counts that element's sites, in the structure's order.", "The gap in r²SCAN is typically 20 to 30% too narrow, by our tests."], "structure": {"origin_choice": 2, "cell": {"a": 6.12, "b": 10.704, "c": 25.839}, "sites": [["K", "16g", 0.125, 0.125, 0.5467], ["Pd", "8a", 0.125, 0.125, 0.125], ["Pd", "16g", 0.125, 0.125, 0.3742], ["S", "32h", 0.1192, 0.2912, 0.0651]], "relaxed_in": "r²SCAN", "before_relaxation": {"source": "a calculated one from the Materials Project", "space_group": "Fddd", "origin_choice": 2, "cell": {"a": 6.108, "b": 10.738, "c": 25.824}, "sites": [["K", "16g", 0.125, 0.125, 0.5471], ["Pd", "8a", 0.125, 0.125, 0.125], ["Pd", "16g", 0.125, 0.125, 0.3741], ["S", "32h", 0.1191, 0.2908, 0.0651]]}}, "values": {"formation_energy_eV_per_atom": -0.841, "energy_above_hull_meV_per_atom": 0, "cohesive_energy_eV_per_atom": 3.71, "band_gap_eV": 1.36, "gap_is_direct": false, "least_direct_gap_eV": 1.47, "density_g_per_cm3": 4.13, "volume_Å3_per_atom": 23.51, "magnetic_order": "none", "dimensions_of_bonding": 3, "is_polar": false, "nearest_neighbours_Å": {"Pd–S": 2.35, "K–S": 3.37}, "neighbours": {"K": "8 S (2 at 3.37, 2 at 3.54 and 4 at 3.60 Å)", "Pd1": "4 S at 2.36 Å [PdS₄ square, angles 82 to 98°]", "Pd2": "4 S (2 at 2.35 and 2 at 2.36 Å) and 4 Pd (2 at 3.06 and 2 at 3.08 Å) [PdS₄ square, angles 82 to 100°]", "S": "3 Pd (1 at 2.35 and 2 at 2.36 Å) and 4 K (1 at 3.37, 1 at 3.54 and 2 at 3.60 Å)"}, "shortest_distances_of_other_pairs_Å": {"K–Pd": 3.67, "K–K": 3.92}, "lowest_mixture_of_other_formulas": [{"formula": "K2PdS2", "space_group": "Immm", "share_of_atoms": 0.556, "formation_energy_eV_per_atom": -1.081, "structure_is_from": "the Materials Project"}, {"formula": "PdS", "space_group": "P4_2/m", "share_of_atoms": 0.444, "formation_energy_eV_per_atom": -0.467, "structure_is_from": "the Materials Project"}], "energy_above_that_mixture_meV_per_atom": -33}, "notes_on_the_results": {"notes": ["Through its 4 S, each Pd shares edges with 4 Pd. That count leaves out K.", "The formation energy is relative to bcc K, fcc Pd (ferromagnetic in r²SCAN, unlike the real metal; the moments lower that metal by about 10 meV per Pd atom) and orthorhombic S₈.", "Another structure of this formula, one built by analogy with a form of Rb₂Pd₃S₄, in space group Fmmm, lies 1 meV per atom above the crystal, which counts as a tie, and has nearly the same volume.", "The relaxed crystal is itself among the listed phases, one from the Materials Project, and the Materials Project or the COD lists a sample in its space group.", "No moments survive from a start with parallel spins.", "The band gap is indirect, from Γ to a point near k = (0.2, 0.67, 0). The least direct gap lies at a point near k = (0.34, 0.48, 0). Here k is in the reciprocal axes of the conventional cell."]}, "run_times": {"relaxation_and_ground_state": ["r²SCAN single point, 2 runs (18 atoms): 18 s (96 k-points) and 20 s (30 k-points, spin-polarised) on 4 vCPUs.", "r²SCAN relaxation (18 atoms, 30 k-points, 5 steps): 24 s on 4 vCPUs (Intel Xeon Platinum 8488C).", "r²SCAN single point with band energies, 3 runs (18 atoms, 30 k-points): from 20 s (bands at 25 k-points) to 47 s (bands at 33 k-points) on 4 vCPUs, summing to 94 s.", "Together these used 10 vCPU-minutes."]}}